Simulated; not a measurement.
{"series": "Rh(CH2CHCH2)(CO)2* → Rh(CO)2* + CH2CHCH2* on Rh(211)", "what_changes": "the layer that covers the face", "about": "These values are gathered from the members' own records, and the series may have further members that aren't given here. A pair of members is compared in the methods that have both. The methods disagree on it if two put it in opposite orders, each by more than any stated margin, and it's otherwise too close to tell if one is within that margin. Signs are counted likewise. A percentage is null where the mean size is within the margin. Agreement between methods doesn't show that they're right.", "quantities": [{"quantity": "the top above the free molecule, in eV", "methods_and_checks": ["Plane-wave PAW DFT. rev-vdW-DF2 made the structures and vibrations, from starts that learned potentials proposed, and r²SCAN+rVV10, optB88-vdW and RPBE are single points on those structures. optB88-vdW is close kin to rev-vdW-DF2, so their agreement shows little. RPBE has no dispersion, so it binds large fragments too weakly, to the slab and to each other. A star marks what is adsorbed. Energies are electronic, with no zero-point energy unless they say so. PET-MAD ran with D3 dispersion. A covered cell keeps its whole layer, and no barrier to getting through that is counted. Against 15 barriers of small molecules on Ru, Rh, Ir and NiAl, derived from measurements (three are those of functionals that match molecular beams, one of them RPBE), the mean absolute error was 0.41 eV (46% of the mean size) in rev-vdW-DF2, 0.50 (55%) in r²SCAN+rVV10, 0.35 (39%) in optB88-vdW and 0.16 (18%) in RPBE. On average rev-vdW-DF2 put the 7 from the gas 0.56 eV (77%) too low, the 5 splittings on the surface 0.29 eV (31%) too low and the 3 recombinations 0.28 eV (22%) too high. In rev-vdW-DF2, 29 differences between them of over 0.2 eV (0.87 on average) were 58% off, and 86% had the right sign. So rev-vdW-DF2 missed our pass mark (0.2 eV and 25%, with differences under 50% off and 85% right in sign). RPBE met it. Trends between faces are barely tested. No measured case had a halogen, a precursor or a large ligand, or was on Mo or a silicide. That check is of clean faces. Among spectators only two values were checked, water's binding among O on Ru and CO's barrier to burning among O on Rh (with 0.44 of a layer, against the measured 0.5), and the mean absolute error was 0.18 eV (20% of the mean size) in rev-vdW-DF2, 0.33 (37%) in r²SCAN+rVV10, 0.18 (21%) in optB88-vdW and 0.27 (30%) in RPBE. These are too few for a pass."], "members": [{"member": "none", "note": "The Rh–C distance is already 2.75 Å in the minimum before this saddle, which is past what counts as a bond. ", "rev-vdW-DF2": -4.26, "r²SCAN+rVV10": -4.81, "optB88-vdW": -4.2, "RPBE": -2.45}, {"member": "CH2CHCH2*, 2 in the cell, or 1.9 a nm²", "note": "Its own record lists doubts. ", "rev-vdW-DF2": -3.47, "r²SCAN+rVV10": -4.02, "optB88-vdW": -3.42, "RPBE": -0.85}, {"member": "CO*, 8 in the cell, or 7.5 a nm²", "note": "Its own record lists doubts. ", "rev-vdW-DF2": -1.89, "r²SCAN+rVV10": -2.52, "optB88-vdW": -1.65, "RPBE": 1.58}, {"member": "NH*, 8 in the cell, or 7.5 a nm²", "note": "Its own record lists doubts. ", "rev-vdW-DF2": -1.76, "r²SCAN+rVV10": -2.24, "optB88-vdW": -1.73, "RPBE": 0.3}, {"member": "O*, 8 in the cell, or 7.5 a nm²", "note": "Its own record lists doubts. ", "rev-vdW-DF2": -2.16, "r²SCAN+rVV10": -2.58, "optB88-vdW": -2.16, "RPBE": -0.24}, {"member": "H*, 12 in the cell, or 11.2 a nm²", "rev-vdW-DF2": -2.91, "r²SCAN+rVV10": -3.41, "optB88-vdW": -2.77, "RPBE": -0.89}], "agreement": {"margin": 0.05, "all methods but RPBE": {"on_each_member's_sign": {"agree": 6, "disagree": 0}, "on_each_pair's_order": {"agree": 14, "disagree": 1}}, "all methods": {"on_each_member's_sign": {"agree": 4, "disagree": 2}, "on_each_pair's_order": {"agree": 13, "disagree": 1, "too_close_to_tell": 1}}, "r²SCAN+rVV10 against rev-vdW-DF2": {"on_each_member's_sign": {"agree": 6, "disagree": 0}, "on_each_pair's_order": {"agree": 15, "disagree": 0}, "mean_difference": -0.522, "mean_absolute_difference_as_percent_of_the_mean_size": 19.0, "mean_absolute_difference_in_changes_between_members_as_percent_of_their_mean_size": 7.3}, "optB88-vdW against rev-vdW-DF2": {"on_each_member's_sign": {"agree": 6, "disagree": 0}, "on_each_pair's_order": {"agree": 14, "disagree": 1}, "mean_difference": 0.0867, "mean_absolute_difference_as_percent_of_the_mean_size": 3.2, "mean_absolute_difference_in_changes_between_members_as_percent_of_their_mean_size": 8.6}, "RPBE against rev-vdW-DF2": {"on_each_member's_sign": {"agree": 4, "disagree": 2}, "on_each_pair's_order": {"agree": 13, "disagree": 1, "too_close_to_tell": 1}, "mean_difference": 2.32, "mean_absolute_difference_as_percent_of_the_mean_size": 84.5, "mean_absolute_difference_in_changes_between_members_as_percent_of_their_mean_size": 58.0}}}]}